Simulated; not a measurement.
{"formula": "Pt4Au", "space_group": "Immm", "property": "orbital make-up of the electronic states", "method": {"name": "r²SCAN, with Löwdin's projections of the states", "program": "our DFT code", "known_error": "In our tests on 61 crystals, our DFT code and VASP agreed within 0.05 eV on a centre and 1 point on a share nine times in ten, but another choice of orbitals often changes a share by 10 to 60% of itself, and typically moves a centre by 0.1 eV, or by 0.3 for an early metal's d and 0.7 for a metal's p."}, "notes": ["Our DFT code projects the states on free atoms' orbitals, made orthogonal by Löwdin's method, and our own script averages over energy, so counts and shares are approximate.", "A shell's centre is the mean energy of the middle 80% of its filled states, over all its element's atoms, and its marks are the means around their 10% and 90% points. Its count includes its share of the bonds, so a formally empty shell has one too.", "Energies are from the Fermi level, and states are counted down to −12 eV. A shell may have gaps between its marks, so its centre is a mean and needn't be a level. Weight in a distant band can pull a mark far out, and the centre too.", "Densities of states are of both spins, and are converged to about 5%, except beside narrow peaks and in dips. Those at the Fermi level are averaged over about 0.1 eV, so beside a steep edge they take in its tail.", "The rest of the states lies in shells that aren't named, such as most elements' outer s, or in no orbital, as between the atoms. Most metals' empty p shells aren't projected on, so their neighbours' counts and shares take in part of that weight.", "These states are calculated without spin–orbit coupling, which would split Au 5d and Pt 5d."], "structure": {"cell": {"a": 2.817, "b": 3.948, "c": 14.116}, "sites": [["Pt", "4i", 0, 0, 0.2019], ["Pt", "4i", 0, 0, 0.3976], ["Au", "2a", 0, 0, 0]], "relaxed_in": "r²SCAN", "starting_structure": "a calculated one from the Alexandria database"}, "values": {"filled_shells": {"Pt 5d": {"electrons_per_atom": 9.0, "centre_eV": -3.15, "lower_mark_eV": -6.0, "upper_mark_eV": -0.5}, "Au 5d": {"electrons_per_atom": 9.7, "centre_eV": -4.37, "lower_mark_eV": -6.4, "upper_mark_eV": -1.5}}, "states_at_the_fermi_level_per_eV_per_atom": 1.48, "mean_states_per_eV_per_atom_in_ranges_from_the_fermi_level": {"−1.5 to 0 eV": 1.34, "−0.3 to 0 eV": 1.6, "0 to 0.3 eV": 1.08, "0 to 1.5 eV": 0.48}, "shares_at_the_fermi_level_percent": {"Pt 5d": 92, "Au 5d": 5, "the rest": 4}, "states_at_the_fermi_level_per_eV_per_atom_of_its_element": {"Pt 5d": 1.69, "Au 5d": 0.35}}, "ground_state": {"method": "r²SCAN", "program": "our DFT code", "energy_above_hull_meV_per_atom": 44, "magnetic_order": "none"}, "notes_on_the_results": {"notes": ["Within 1.5 eV of the Fermi level the density of states, per eV and atom and averaged over about 0.1 eV, is highest (1.68) at −0.10 eV. Within 1.5 eV of the Fermi level it is lowest (0.25) at the upper end of that range.", "The remaining notes are on the crystal's structure and ground state.", "Another structure of this formula, one built by analogy with a form of Pt₄Ag, in space group R-3m, lies 18 meV per atom below the crystal."]}, "run_times": {"this_property": ["Our DFT code, r²SCAN single point with density of states (5 atoms, 13×13×13 k-mesh, 24×24×24 k-mesh for the density of states): 21 s on 16 vCPUs (AMD EPYC)."]}}